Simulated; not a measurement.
{"formula": "Ag4RhF7", "space_group": "F-43m", "property": "surface energy and band edges", "of": {"face": "(1 1 0)", "termination": "Ag, with 2 F at 0.49 Å beneath it as cut"}, "method": {"name": "r²SCAN on a slab", "program": "dft"}, "notes": ["The cut isn't flat, but goes round some atoms.", "The cut breaks 9.2 Ag–F (2.30 Å) bonds per nm², for the two new faces together.", "The slab is bare and stoichiometric. A learned potential (PET-OMat) chose its cut and starting positions, from which r²SCAN relaxed it, with its middle held.", "The remaining notes are on the crystal's structure and ground state.", "r²SCAN puts Cu's and Ag's filled d levels too high, so such a compound's gap is typically 1 to 2 eV too narrow, and can close."], "caution": "Some of these results are doubtful; see the notes after them.", "structure": {"cell": {"a": 9.595}, "sites": [["Ag", "16e", 0.3894, 0.3894, 0.3894], ["Rh", "4a", 0, 0, 0], ["F", "4c", 0.25, 0.25, 0.25], ["F", "24f", 0.2072, 0, 0]], "relaxed_in": "r²SCAN", "starting_structure": "a calculated one, made by putting other elements into a structure from the Materials Project or the Crystallography Open Database and relaxing it with the learned potential PET-OMat", "slab": {"atoms": 60, "thickness_A": 17.0, "surface_cell": {"a": 6.78, "b": 9.6, "gamma": 90.0}}}, "values": {"surface_energy_J_per_m2": null, "ionisation_energy_eV": null, "electron_affinity_eV": null}, "ground_state": {"method": "r²SCAN", "program": "dft", "energy_above_hull_meV_per_atom": 108, "magnetic_order": "none"}, "notes_on_the_results": {"notes": ["More than 3.5 Å below the face, neighbouring atoms move 0.9 Å against each other as the slab relaxes, so it may no longer be a piece of this crystal. So its figures are unreliable, and none is given as a value."], "on_the_method": {"known_error": "None applies, since it gives no value."}}, "run_times": {"this_property": ["The learned potential PET-OMat, first guess at the structure, which DFT may not use (12 atoms): 13 s on 4 vCPUs (Intel Xeon).", "The learned potential PET-OMat, screening and relaxations of candidate slabs, 4 runs (at most 128 atoms): from 3.3 min (1 face) to 10 min (8 faces) on 16 vCPUs, summing to 24 min.", "r²SCAN relaxation in a fixed cell, 10 runs (cell with vacuum): from 45 s (36 atoms, 12 k-points, 7 steps) to 33 min (192 atoms, 8 k-points, 25 steps) on 16 vCPUs (AMD EPYC), summing to 70 min.", "r²SCAN single point, 22 runs: from 7 s (12 atoms, 160 k-points) to 12 min (192 atoms, 18 k-points, cell with vacuum) on 16 vCPUs, summing to 61 min.", "r²SCAN single point, 5 runs: from 31 s (12 atoms, 150 k-points) to 4.8 min (12 atoms, 960 k-points) on 4 vCPUs (Intel Xeon), summing to 10 min.", "r²SCAN single point with band energies, 2 runs (bands at 14 k-points, cell with vacuum): 97 s (60 atoms, 15 k-points) and 3.2 min (72 atoms, 40 k-points) on 16 vCPUs.", "r²SCAN single point with band energies (192 atoms, 18 k-points, bands at 9 k-points, cell with vacuum): 10 min on 32 vCPUs (AMD EPYC).", "r²SCAN single point with band energies, 2 runs (12 atoms, bands at 1 k-point): 12 s (4×4×4 k-mesh) and 13 s (5×5×5 k-mesh) on 4 vCPUs (Intel Xeon).", "HSE06 single point (12 atoms, 4×4×4 k-mesh): 20 s on 16 vCPUs (AMD EPYC).", "Together these used 49 vCPU-hours.", "These runs were for 7 cuts of its faces together."]}}